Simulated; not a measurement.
{"formula": "C8H6ClN3O", "space_group": "P-1", "property": "spin–orbit splittings at the band edges", "method": {"name": "r²SCAN with spin–orbit coupling", "program": "dft", "known_error": "In our tests on 11 semiconductors with no atom heavier than tellurium, r²SCAN's split-off energies were typically 5% under the measured ones (in Carrier and Wei, arXiv:cond-mat/0403409), while its gaps are usually too narrow, and its spin splittings have had only one test against measurement (Sakano et al., arXiv:1205.3005)."}, "notes": ["The bands, and so the gap, were made self-consistent with spin–orbit coupling, with no atom moved.", "The crystal has an inversion, which with time reversal keeps every level twofold, so no band's spins are split.", "Coordinates of k are in the reciprocal axes of the conventional cell.", "The remaining notes are on the crystal's structure and ground state.", "In a crystal of molecules, the gap in r²SCAN+rVV10 was typically 35 to 45% narrower than by G₀W₀ in our tests."], "structure": {"cell": {"a": 6.492, "b": 6.887, "c": 9.235, "alpha": 81.89, "beta": 86.67, "gamma": 71.15}, "sites": [["C", "2i", 0.0282, 0.2529, 0.4729], ["C", "2i", 0.044, 0.127, 0.7303], ["C", "2i", 0.0485, 0.3763, 0.2048], ["C", "2i", 0.1494, 0.1622, 0.599], ["C", "2i", 0.1814, 0.8198, 0.2663], ["C", "2i", 0.1978, 0.6952, 0.522], ["C", "2i", 0.3027, 0.7324, 0.3912], ["C", "2i", 0.4048, 0.3111, 0.2048], ["H", "2i", 0.1364, 0.0576, 0.8289], ["H", "2i", 0.2124, 0.4493, 0.0105], ["H", "2i", 0.2913, 0.6284, 0.6197], ["H", "2i", 0.3251, 0.1144, 0.5935], ["H", "2i", 0.4779, 0.6934, 0.3876], ["H", "2i", 0.433, 0.6946, 0.8331], ["O", "2i", 0.1435, 0.5705, 0.8335], ["N", "2i", 0.1365, 0.2914, 0.3409], ["N", "2i", 0.2254, 0.3877, 0.1197], ["N", "2i", 0.3589, 0.2505, 0.3388], ["Cl", "2i", 0.3169, 0.866, 0.1029]], "relaxed_in": "r²SCAN+rVV10", "starting_structure": "a measured one from the Crystallography Open Database"}, "values": {"r²SCAN_gap_without_the_coupling_eV": 3.5, "r²SCAN_gap_with_the_coupling_eV": 3.49, "valence_top_at": "near k = (0.1, −0.01, 0.04)", "conduction_bottom_at": "near k = (0.03, 0.47, 0.17)", "valence_spin_splitting_meV": 0, "valence_spin_splitting_coefficient_α_eV_Å": 0, "conduction_spin_splitting_meV": 0, "conduction_spin_splitting_coefficient_α_eV_Å": 0}, "ground_state": {"method": "r²SCAN+rVV10", "program": "dft", "energy_above_hull_meV_per_atom": 282, "magnetic_order": "none"}, "notes_on_the_results": {"notes": ["Without the coupling, neither edge is a threefold level that lies clear of the other bands, so no split-off energy is given.", "The remaining notes are on the crystal's structure and ground state.", "Its volume ends 6% smaller than in the measured structure from which it began. The calculation leaves out thermal and zero-point expansion."]}, "run_times": {"this_property": ["r²SCAN single point, 2 runs (38 atoms): 4 s (32 k-points) and 12 s (100 k-points) on 16 vCPUs (AMD EPYC).", "r²SCAN single point with band energies, 3 runs (38 atoms, 32 k-points): from 9 s (bands at 45 k-points) to 18 s (bands at 103 k-points) on 16 vCPUs (AMD EPYC), summing to 36 s.", "r²SCAN+SOC single point with band energies (38 atoms, 32 k-points, with a search for the band edges over many further k-points): 24 s on 16 vCPUs (AMD EPYC).", "Together these used 20 vCPU-minutes."]}}